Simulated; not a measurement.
{"formula": "RbLiPb2Cl6", "space_group": "R3", "property": "band gap", "method": {"name": "HSE06, without phonons or spin–orbit coupling, but for the values that name the coupling", "program": "dft", "known_error": "In our tests on 56 compounds of Tl, Pb or Bi, HSE06 without spin–orbit coupling missed the measured gap by 0.5 eV on average, and was usually too wide."}, "notes": ["HSE06's band edges were sought on its k-mesh, at points where the ground state's bands lie at or near their edges, and where its own levels pointed to a narrower gap. So a place that symmetry doesn't fix is usually taken from those bands, and is only rough.", "The change that spin–orbit coupling makes to the gap is from HSE06 made self-consistent with it.", "If this is a halide perovskite, its gap with the coupling is far too narrow: in our tests by 0.5 eV with germanium, and in static cubic cells by 1.1 to 2.1 with tin and 1.5 with lead.", "Coordinates of k are in the reciprocal axes of the conventional cell."], "structure": {"cell": {"a": 7.301, "c": 19.264}, "sites": [["Rb", "3a", 0, 0, 0], ["Li", "3a", 0, 0, 0.4752], ["Pb", "3a", 0, 0, 0.276], ["Pb", "3a", 0, 0, 0.7921], ["Cl", "9b", 0.0193, 0.3223, 0.5448], ["Cl", "9b", 0.0348, 0.6118, 0.0501]], "relaxed_in": "r²SCAN+rVV10", "starting_structure": "a calculated one from the Alexandria database"}, "values": {"band_gap_eV": 4.18, "gap_type": "indirect", "valence_top_at": "Γ", "conduction_bottom_at": "near k = (0.22, −0.17, 0.54)", "least_direct_gap_eV": 4.32, "least_direct_gap_at": "near k = (0.07, −0.05, 0.17)", "band_gap_with_spin_orbit_eV": 3.16, "least_direct_gap_with_spin_orbit_eV": 3.21}, "ground_state": {"method": "r²SCAN+rVV10", "program": "dft", "energy_above_hull_meV_per_atom": 92, "band_gap_eV": 3.7, "band_gap_with_spin_orbit_eV": 2.69, "magnetic_order": "none"}, "notes_on_the_results": {"notes": ["At their nearest, the two edges' k-points lie 0.27 Å⁻¹ apart."]}, "run_times": {"this_property": ["HSE06 single point with band energies, 2 runs (10 atoms, 16 k-points): 15 s (bands at 2 k-points) and 31 s (bands at 3 k-points) on 16 vCPUs (Intel Xeon).", "HSE06+SOC single point with band energies (10 atoms, 16 k-points, bands at 3 k-points): 2.9 min on 16 vCPUs (Intel Xeon).", "Together these used 58 vCPU-minutes."]}}